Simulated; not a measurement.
{"formula": "Na3Sc2(BO3)3", "space_group": "R-3c", "property": "band gap", "method": {"name": "HSE06, without phonons or spin–orbit coupling, but for the values that name the coupling", "program": "dft"}, "structure": {"cell": {"a": 8.579, "c": 20.017}, "sites": [["Na", "18e", 0.3326, 0, 0.25], ["Sc", "12c", 0, 0, 0.1726], ["B", "18e", 0.6597, 0, 0.25], ["O", "18e", 0.8207, 0, 0.25], ["O", "36f", 0.0303, 0.2204, 0.1251]], "relaxed_in": "r²SCAN", "starting_structure": "a measured one from the Crystallography Open Database"}, "values": {"band_gap_eV": 5.39, "gap_type": "direct", "valence_top_at": "Γ", "conduction_bottom_at": "Γ", "least_direct_gap_eV": 5.39, "band_gap_with_spin_orbit_eV": 5.39}, "ground_state": {"method": "r²SCAN", "program": "dft", "energy_above_hull_meV_per_atom": 4, "band_gap_eV": 4.25, "magnetic_order": "none"}, "notes_on_the_results": {"notes": ["Spin–orbit coupling doesn't change the gap in r²SCAN on this structure, and so is taken not to change HSE06's."], "on_the_method": {"known_error": "In our tests on crystals other than halides to which it gave 4 to 6 eV, HSE06 missed 14 measured band gaps by 0.4 eV on average, nearly always too narrow, and 28 edges of absorption by as much, either way."}}, "run_times": {"this_property": ["HSE06 single point with band energies (34 atoms, 16 k-points, bands at 2 k-points): 21 s on 16 vCPUs (AMD EPYC).", "r²SCAN+SOC single point with band energies (34 atoms, 3×3×3 k-mesh, with a search for the band edges over many further k-points): 18 s on 16 vCPUs (AMD EPYC).", "Together these used 10 vCPU-minutes.", "Of these, the runs added for a study of the band edges with spin–orbit coupling (methods run: r²SCAN+SOC) used 4.8 vCPU-minutes.", "A calculation may also rest on runs that weren't added for it."]}}